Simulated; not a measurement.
{"formula": "Ni9SnSi2", "space_group": "P4/mmm", "property": "band gap", "method": {"name": "HSE06, without phonons or spin–orbit coupling", "program": "dft", "known_error": "In our tests HSE06 closed several narrow gaps, of up to 0.3 eV, and an optical one of 0.75 eV. A zero can also be false where the real crystal has a lower symmetry."}, "caution": "Some of these results are doubtful; see the notes after them.", "values": {"band_gap_eV": 0.0, "sizes_of_the_largest_moments_within_atomic_spheres_μB": {"Ni": 0.35}}, "structure": {"cell": {"a": 3.554, "c": 10.562}, "sites": [["Ni", "1a", 0, 0, 0], ["Ni", "2e", 0, 0.5, 0.5], ["Ni", "2g", 0, 0, 0.3412], ["Ni", "4i", 0, 0.5, 0.1837], ["Sn", "1c", 0.5, 0.5, 0], ["Si", "2h", 0.5, 0.5, 0.3399]], "relaxed_in": "r²SCAN", "starting_structure": "a calculated one from the Alexandria database"}, "ground_state": {"method": "r²SCAN", "program": "dft", "energy_above_hull_meV_per_atom": 16, "band_gap_eV": 0.0, "band_gap_with_spin_orbit_eV": 0.0, "magnetic_order": "ferromagnetic", "kind_of_order_is_decided_in_this_method": false}, "notes_on_the_results": {"notes": ["Neither spin has a gap at the Fermi level in HSE06.", "HSE06's run for the gap ends with other moments than the ground state's: the net moment per formula unit goes from 0.48 to 1.73 μB and the moment on one Ni goes from 0.04 to 0.35 μB.", "The remaining notes are on the crystal's structure and ground state.", "The magnetic order is undecided, since the lowest states are too close to rank with confidence. DFT often gives a metal weak moments that the real one lacks, so this one's may not be real."]}, "run_times": {"this_property": ["HSE06 single point with band energies (12 atoms, 128 k-points, bands at 1 k-point, spin-polarised): 5.0 min on 16 vCPUs (AMD EPYC)."]}}